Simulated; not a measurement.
{"reaction": "TaEt4 → TaEt3 + Et", "what": "Loss of Et from tetraethyltantalum as a radical, in the gas", "ligands": {"Et": "ethyl"}, "about": "Each species is calculated as one uncharged molecule in vacuum, in its lowest form found, whatever its form in a real solid, liquid or vapour. Molecules are chosen to fill series, and some have never been made.", "series": ["Loss of Et from MEt4 as a radical, in the gas", "Loss of X from TaX4 as a radical, in the gas", "Loss of Et from TaEtₙ as a radical, in the gas"], "method": {"program": "The DFT code, in Gaussian basis sets, with all electrons and scalar relativity (X2C).", "structures": "Shapes, conformers and spins were searched with the learned potential OrbMol-v2. The lowest few of each spin were then relaxed in PBE0-D3(BJ), which also gave the harmonic vibrations. That used x2c-TZVPPall on C and H, and the energies' basis on other atoms.", "energies": "Single points on those structures, each with a search for lower electronic states, in x2c-TZVPPall (quadruple zeta from K on) with added diffuse functions, and with no counterpoise correction. Open shells are unrestricted, and so is a singlet where that lowers it. Each species has the spin that is lowest in ωB97M-V, which is the main method. ωB97M(2) is a double hybrid. Its second-order term can fail badly for a partly filled d shell, above all in the first row.", "CCSD(T)": "On restricted Hartree–Fock orbitals, in x2c-TZVPPall, plus MP2's change on going to x2c-QZVPPall with added diffuse functions. Hf to Hg instead have cc-pwCVTZ-PP and cc-pwCVQZ-PP, with core potentials. The valence is correlated, with any shells just under it, and the rest is frozen. It isn't extrapolated to a complete basis.", "thermal_terms": "An ideal gas at 1 bar, of rigid rotors with PBE0-D3(BJ)'s unscaled harmonic vibrations. The entropy of modes under about 100 cm⁻¹ is damped by Grimme's formula. Only one conformer counts, so entropies and free energies of floppy molecules are rough. All the methods share these terms, and the spin–orbit shift.", "charges_and_bond_orders": "Intrinsic charges and spin populations come from the DFT code's own form of intrinsic atomic orbitals, and bond orders are Wiberg–Mayer indices in similar orbitals.", "spin_orbit_coupling": "Its shift is that of self-consistent two-component PBE0, in a triple-zeta basis with spin–orbit core potentials on heavy atoms. A light degenerate radical has its first-order lowering instead, and a free F, Cl or Br atom has its hydride's shift plus that lowering (an atom's from the DFT code's built-in PBE atom)."}, "check_against_measurements": "On 30 measured transition metals' bond enthalpies (nearly all to F, Cl or methyl, and none of them to Zr or Hf), ωB97M-V is off by a mean of 18 kJ/mol (4.8%), and passes the marks that were set beforehand. Its changes between like molecules are 23% off, and 47 of the 49 clear ones have the right sign. The other methods' mean errors are PBE0-D3(BJ) 3.7%, r²SCAN-D4 6.2%, ωB97M(2) 5.3%, CCSD(T) 3.8% on 25. CCSD(T)'s leaves out 1 case with a free Cu atom or opposed spins, withheld by a rule made after this check showed that such values can be far off.", "check_of_the_search": "Of 139 random reactions that were searched again, with 2.5 times the effort and other random starts, 0 of 263 species and 2 of 32 saddles came out over 4 kJ/mol lower. The largest fall in a barrier was 41 kJ/mol (13%). The reaction enthalpies moved by a mean of 0.1 kJ/mol (0.04%). That leaves out 1 whose repeat hadn't ended.", "doubts": ["Some of these results are doubtful; see the notes after them."], "products_less_reactants": {"enthalpy_at_298_K_kJ_per_mol": {"ωB97M-V": 281.1, "PBE0-D3(BJ)": 277.9, "r²SCAN-D4": 262.9, "ωB97M(2)": 272.3, "CCSD(T)": 265.8}, "agreement": "The 5 values agree on its sign. They span 18 kJ/mol, or 6% of ωB97M-V's.", "its_parts_kJ_per_mol": {"ωB97M-V electronic energy": 295.6, "spin–orbit shift": -0.7, "PBE0-D3(BJ) zero-point energy": -15.1, "heating to 298 K": 1.4}, "PBE0-D3(BJ)_entropy_at_298_K_J_per_mol_K": 173, "ωB97M-V_Gibbs_energy_at_1_bar_kJ_per_mol": {"298 K": 230, "500 K": 192, "700 K": 154}, "D3(BJ)_dispersion's_part_of_PBE0's_value_kJ_per_mol": 16.8}, "the_broken_bond_in_PBE0-D3(BJ)": {"ligand": "Et", "distances_Å": {"Ta–C": 2.138}, "bond_order": 0.9, "relaxed_force_constant_N_per_m": 204, "ligand's_intrinsic_charge_e": -0.33, "ligand's_Bader_charge_e": -0.51, "electronic_energy_to_part_the_unrelaxed_fragments_kJ_per_mol": 372, "their_relaxation_afterwards_kJ_per_mol": {"the rest": -42, "the ligand": -38}}, "ceilings_on_the_rate": {"method": "A rough ceiling, as no path was searched: the equilibrium constant, times the rate at which the two products would rejoin if every collision of hard spheres 5 Å across did so, and at most kT/h. A barrier to rejoining, a change of spin or the need to line up makes the real rate lower, perhaps by powers of ten. It's the forward rate alone, in the high-pressure limit, so a small molecule at a reactor's pressure can be far slower, and a surface far faster. The rates aren't checked against measurements, and an error of 10 kJ/mol changes one 8-fold at 300 °C. The methods share their entropies, whose error can be tenfold too, and isn't in the spread.", "200 °C": {"log10_of_the_rate_per_s": {"ωB97M-V": -11.9, "PBE0-D3(BJ)": -11.5, "r²SCAN-D4": -9.9, "ωB97M(2)": -10.9, "CCSD(T)": -10.2}, "spread_across_methods_in_powers_of_ten": 2.0, "in_ωB97M-V": {"set_by": "the products' parting", "ΔH_kJ_per_mol": 280, "log10_of_the_prefactor_of_exp(−ΔH/RT)_per_s": 19.0}}, "300 °C": {"log10_of_the_rate_per_s": {"ωB97M-V": -6.4, "PBE0-D3(BJ)": -6.1, "r²SCAN-D4": -4.7, "ωB97M(2)": -5.6, "CCSD(T)": -5.0}, "spread_across_methods_in_powers_of_ten": 1.7, "in_ωB97M-V": {"set_by": "the products' parting", "ΔH_kJ_per_mol": 279, "log10_of_the_prefactor_of_exp(−ΔH/RT)_per_s": 19.0}}, "400 °C": {"log10_of_the_rate_per_s": {"ωB97M-V": -2.6, "PBE0-D3(BJ)": -2.3, "r²SCAN-D4": -1.2, "ωB97M(2)": -1.9, "CCSD(T)": -1.4}, "spread_across_methods_in_powers_of_ten": 1.4, "in_ωB97M-V": {"set_by": "the products' parting", "ΔH_kJ_per_mol": 278, "log10_of_the_prefactor_of_exp(−ΔH/RT)_per_s": 19.0}}}, "species": [{"species": "TaEt4", "name": "tetraethyltantalum", "formula": "C8H20Ta", "spin": "doublet", "⟨S²⟩_in_ωB97M-V": 0.753, "starts_relaxed": {"by the learned potential": 40, "by DFT, until clearly higher": 3}, "in_PBE0-D3(BJ)": {"bonds_to_the_centre": [{"ligand": "Et", "count": 4, "distances_Å": {"Ta–C": 2.137}, "bond_order": 0.9, "relaxed_force_constant_N_per_m": 204, "ligand's_intrinsic_charge_e": -0.33}], "angles_degrees": {"C–Ta–C": [106, 107, 116]}, "centre's_charge_e": {"intrinsic": 1.32, "Bader": 2.03}, "centre's_intrinsic_spin_population": 0.99, "dipole_moment_D": 0.0, "highest_filled_level_eV": -4.12, "orbital_gap_eV": 2.88, "zero_point_energy_kJ_per_mol": 661.6, "entropy_at_298_K_J_per_mol_K": 550, "strongest_harmonic_infrared_bands_[cm⁻¹,km/mol]": [[2953, 73], [3000, 76], [3023, 221], [3083, 124], [3100, 104]], "atoms_Å": "Ta 0.000 0.000 0.000; C -2.826 1.019 0.970; C -1.971 0.780 -0.272; H -3.071 0.078 1.469; H -2.305 1.645 1.700; H -3.774 1.515 0.740; H -1.757 1.738 -0.779; H -2.525 0.180 -1.011; C 1.243 2.473 1.522; C 1.187 0.948 1.504; H 1.788 2.866 2.386; H 1.739 2.862 0.629; H 0.241 2.910 1.549; H 0.709 0.572 2.426; H 2.204 0.525 1.514; C 2.343 -0.455 -2.068; C 1.038 0.304 -1.843; H 2.210 -1.530 -1.921; H 2.744 -0.315 -3.077; H 3.117 -0.127 -1.370; H 1.181 1.380 -2.030; H 0.277 -0.017 -2.576; C -0.754 -3.036 -0.423; C -0.251 -2.033 0.611; H -0.750 -4.065 -0.050; H -1.780 -2.812 -0.728; H -0.139 -3.020 -1.327; H 0.774 -2.291 0.929; H -0.860 -2.086 1.528"}}, {"species": "TaEt3", "name": "triethyltantalum", "formula": "C6H15Ta", "spin": "singlet", "spins_tried": ["singlet", "triplet"], "electronic_energies_of_other_low_spins_over_this_one_kJ_per_mol": {"triplet": {"ωB97M-V": 4.6, "PBE0-D3(BJ)": -3.7, "r²SCAN-D4": -1.9, "ωB97M(2)": 12.7}}, "starts_relaxed": {"by the learned potential": 78, "by DFT, until clearly higher": 5}, "in_PBE0-D3(BJ)": {"bonds_to_the_centre": [{"ligand": "Et", "count": 3, "distances_Å": {"Ta–C": 2.049}, "bond_order": 1.05, "relaxed_force_constant_N_per_m": 174, "ligand's_intrinsic_charge_e": -0.26}], "angles_degrees": {"C–Ta–C": [119]}, "centre's_charge_e": {"intrinsic": 0.77, "Bader": 1.48}, "dipole_moment_D": 0.51, "highest_filled_level_eV": -4.23, "orbital_gap_eV": 3.65, "zero_point_energy_kJ_per_mol": 490.7, "entropy_at_298_K_J_per_mol_K": 467, "strongest_harmonic_infrared_bands_[cm⁻¹,km/mol]": [[493, 50], [1079, 42], [1213, 39], [3038, 148], [3100, 57]], "atoms_Å": "Ta 0.000 0.000 0.000; C 1.611 1.021 -2.686; C 1.512 0.635 -1.228; H 0.979 0.385 -3.309; H 2.631 0.947 -3.072; H 1.277 2.050 -2.827; H 1.859 -0.445 -1.059; H 2.151 1.242 -0.567; C 1.117 1.086 2.903; C 0.148 0.340 2.015; H 2.145 0.974 2.552; H 1.086 0.743 3.940; H 0.886 2.152 2.900; H -0.901 0.412 2.346; H 0.374 -0.785 2.003; C -3.259 -0.385 -0.284; C -1.843 -0.383 -0.811; H -3.304 -0.778 0.734; H -3.934 -0.989 -0.897; H -3.654 0.631 -0.259; H -1.408 -1.444 -0.843; H -1.757 -0.013 -1.845"}}, {"species": "Et", "name": "ethyl radical", "formula": "C2H5", "smiles": "[CH2]C", "spin": "doublet", "⟨S²⟩_in_ωB97M-V": 0.753}], "notes_on_the_results": {"doubts": ["The methods disagree on the spin of TaEt3: the triplet is lower in PBE0-D3(BJ) and r²SCAN-D4. Every value is for the singlet."]}, "run_times": ["search over shapes, conformers and spins, with the learned potential OrbMol-v2, 3 runs (7 to 29 atoms): 14 to 399 s each on 4 vCPUs (AMD EPYC, Intel Xeon).", "PBE0-D3(BJ) relaxations and vibrations, in the DFT code (29 atoms): 1,201 s on 16 vCPUs (AMD EPYC).", "single points in four functionals, with PBE0's charges and bond orders, in the DFT code (29 atoms): 428 s on 16 vCPUs (AMD EPYC).", "PBE0-D3(BJ) relaxations and vibrations, in the DFT code (22 atoms): 1,783 s on 8 vCPUs (AMD EPYC).", "single points in four functionals, with PBE0's charges and bond orders, in the DFT code, 2 runs (22 atoms): 485 to 892 s each on 8 vCPUs (AMD EPYC).", "PBE0-D3(BJ) relaxations and vibrations, in the DFT code (7 atoms): 20 s on 4 vCPUs (AMD EPYC).", "single points in four functionals, with PBE0's charges and bond orders, in the DFT code (7 atoms): 19 s on 4 vCPUs (AMD EPYC).", "PBE0 single points without and with spin–orbit coupling, in the DFT code, 2 runs (22 to 29 atoms): 32 to 215 s each on 8 vCPUs (AMD EPYC).", "CCSD(T) in a triple-zeta basis, and MP2 in a quadruple-zeta one, in the DFT code (29 atoms): 182 s on one H200.", "CCSD(T) in a triple-zeta basis, and MP2 in a quadruple-zeta one, in the DFT code (22 atoms): 595 s on 32 vCPUs (AMD EPYC).", "PBE0 single points without and with spin–orbit coupling, in the DFT code (7 atoms): 6 s on 4 vCPUs (AMD EPYC).", "CCSD(T) in a triple-zeta basis, and MP2 in a quadruple-zeta one, in the DFT code (7 atoms): 9 s on 4 vCPUs (AMD EPYC).", "PBE0-D3(BJ) single points of the two unrelaxed fragments, in the DFT code (22 atoms): 92 s on 8 vCPUs (AMD EPYC)."]}